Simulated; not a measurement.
{"formula": "Ca2MnTcN4", "space_group": "Pmmn", "property": "relaxed structure and formation energy", "method": {"name": "r²SCAN", "program": "dft", "known_error": "On compounds other than oxides and halides in our tests, it missed measured formation enthalpies by 0.06 eV per atom and volumes by 1.6% on average. Its competing phases and elements may have used any of our builds. Put on one zero, their energies agreed within 0.13 meV per atom in nine of ten, but about one magnetic run in fifty ended in another state."}, "notes": ["A learned potential took the relaxation's first steps, and DFT finished it. No distortion of lower symmetry was looked for, except any that an order of spins or orbitals brings, so the crystal may be unstable against one.", "The hull is built from a list of measured and predicted phases of these elements, in the same method. Most of those were relaxed by a learned potential and then loosely by DFT, which in a few left the potential's cell as it was.", "In our tests the cohesive energies of 22 transition metals missed by 0.4 eV per atom on average, and a compound carries its elements' errors in proportion.", "The density takes Tc's mass number as 98.", "A label such as N1 counts that element's sites, in the structure's order.", "Our list of phases has no other structure of this formula, so none was compared.", "Technetium has no stable isotope, so this crystal is radioactive.", "r²SCAN can choose the wrong magnetic order, or give one to a crystal that really has none."], "caution": "Some of these results are doubtful; see the notes after them.", "values": {"formation_energy_eV_per_atom": -0.784, "energy_above_hull_meV_per_atom": 29, "cohesive_energy_eV_per_atom": 4.89, "band_gap_eV": 0.15, "gap_is_direct": false, "least_direct_gap_eV": 0.42, "density_g_per_cm3": 4.28, "volume_Å3_per_atom": 14.02, "magnetic_order": "antiferromagnetic", "kind_of_order_is_decided_in_this_method": true, "net_moment_μB_per_formula_unit": 0.0, "dimensions_of_bonding": 3, "is_polar": false, "nearest_neighbours_Å": {"Tc–N": 1.81, "Mn–N": 1.97, "Ca–N": 2.37}, "neighbours": {"Ca": "7 N (1 at 2.37, 4 at 2.56 and 2 at 2.95 Å) [1 more N at 3.44 Å]", "Mn": "4 N (2 at 1.97 and 2 at 2.02 Å) [MnN₄, with angles of 94, 106 and 131°]", "Tc": "4 N (2 at 1.81 and 2 at 1.89 Å) [TcN₄ tetrahedron, angles 94 to 123°]", "N1": "1 Tc at 1.81 Å, 1 Mn at 2.02 Å (Tc–N–Mn 127°) and 3 Ca (1 at 2.37 and 2 at 2.95 Å)", "N2": "1 Tc at 1.89 Å, 1 Mn at 1.97 Å (Tc–N–Mn 180°) and 4 Ca at 2.56 Å"}, "shortest_distances_of_other_pairs_Å": {"Ca–Tc": 3.1, "Ca–Mn": 3.11, "Ca–Ca": 3.4, "Mn–Tc": 3.43}, "lowest_mixture_of_other_formulas": [{"formula": "Ca2TcN3", "space_group": "C2/c", "share_of_atoms": 0.75, "formation_energy_eV_per_atom": -0.889, "structure_is_from": "Alexandria"}, {"formula": "MnN", "space_group": "Fm-3m", "share_of_atoms": 0.25, "formation_energy_eV_per_atom": -0.587, "structure_is_from": "the Materials Project"}], "energy_above_that_mixture_meV_per_atom": 29}, "structure": {"origin_choice": 2, "cell": {"a": 5.629, "b": 6.861, "c": 5.809}, "sites": [["Ca", "4e", 0.25, 0.4977, 0.2195], ["Mn", "2a", 0.25, 0.25, 0.7709], ["Tc", "2b", 0.25, 0.75, 0.7764], ["N", "4e", 0.25, -0.0175, 0.6274], ["N", "4f", -0.0047, 0.25, 1.0022]], "relaxed_in": "r²SCAN", "before_relaxation": {"source": "a calculated one from the Alexandria database", "space_group": "Pmmn", "origin_choice": 2, "cell": {"a": 5.532, "b": 6.793, "c": 5.784}, "sites": [["Ca", "4e", 0.25, 0.5011, 0.2391], ["Mn", "2a", 0.25, 0.25, 0.792], ["Tc", "2b", 0.25, 0.75, 0.7872], ["N", "4e", 0.25, 0.0089, 0.6496], ["N", "4f", 0.0066, 0.25, 0.9966]]}}, "notes_on_the_results": {"notes": ["Through its 7 N, Ca shares edges with 6 Ca, 3 Mn and 3 Tc, and corners with 6 Ca, 1 Mn and 1 Tc. Through its 4 N, Mn shares edges with 6 Ca, and corners with 2 Ca and 4 Tc. Through its 4 N, Tc shares edges with 6 Ca, and corners with 2 Ca and 4 Mn.", "The formation energy is relative to fcc Ca, antiferromagnetic δ-Mn (lower in r²SCAN than its usual form), hcp Tc and N₂ molecules.", "The band gap is indirect, from a point near k = (0.5, 0.5, 0.29) to a point near k = (0.31, 0.5, 0). The least direct gap lies at a point near k = (0.5, 0.5, 0.17). Here k is in the reciprocal axes of the conventional cell.", "Calculated moments can open a gap as narrow as this crystal's in one that is really a metal, as r²SCAN's do in TaSe₂, though a real gap may also be wider."]}, "run_times": {"relaxation_and_ground_state": ["The learned potential PET-OMat, first guess at the structure, which DFT may not use (16 atoms): 12 s on 4 vCPUs (AMD EPYC).", "r²SCAN single point (16 atoms, 48 k-points, spin-polarised): 29 s on 4 vCPUs (Intel Xeon).", "r²SCAN single point, 15 runs (spin-polarised): from 8 s (16 atoms, 210 k-points, light settings) to 40 s (32 atoms, 80 k-points, light settings) on 16 vCPUs (Intel Xeon), summing to 5.8 min.", "r²SCAN relaxation, 2 runs (16 atoms, spin-polarised): 22 s (96 k-points, 6 steps) and 2.0 min (200 k-points, 10 steps) on 16 vCPUs (Intel Xeon).", "r²SCAN single point with band energies, 3 runs (16 atoms, 200 k-points, spin-polarised): from 16 s (bands at 24 k-points) to 45 s (bands at 128 k-points) on 16 vCPUs (Intel Xeon), summing to 93 s.", "Together these used 2.7 vCPU-hours."]}}